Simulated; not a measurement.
{"formula": "Tl2Ag2NpSe4", "space_group": "C2/m", "property": "effective masses", "method": {"name": "r²SCAN+rVV10 without spin–orbit coupling or phonons, as the bare bands' conductivity masses, averaged over each edge's carriers at 300 K", "program": "The DFT code and BoltzTraP2 26.3.1", "known_error": "We have no test on magnets or on bands as narrow as its electrons', whose masses depend strongly on the functional, and whose real carriers often hop as small polarons."}, "notes": ["A carrier's mass is the harmonic mean over directions.", "The distance to the next band is the least at one k-point, among the states within 0.1 eV of the edge.", "The masses are averaged over magnetic domains.", "The moments are held in their order, which a real crystal may have lost at 300 K. Another order, even of nearly the same energy, can halve or double a heavy mass.", "In reality an actinide's 5f bands are much changed by spin–orbit coupling and by correlation, which are left out, so the figures for any edge that is made of them are only a rough guide.", "The remaining notes are on the crystal's structure and ground state.", "A partly filled 5f shell has several states in r²SCAN, and a calculation can end in one that is up to 0.1 eV per atom above the lowest, with another gap and another ranking of the magnetic orders.", "The ground state's moments on neptunium are the spins alone, without the orbital moments that spin–orbit coupling brings. The real moments on neptunium, and their order, may be quite different, or they may vanish.", "r²SCAN puts the filled 5f levels of neptunium too high and the empty ones too low, so the real gap may be much wider than r²SCAN's.", "With spin–orbit coupling a gap in r²SCAN+rVV10 is usually too narrow, so it needn't be nearer the real one than the gap without.", "r²SCAN+rVV10 can choose the wrong magnetic order, or give one to a crystal that really has none."], "caution": "Some of these results are doubtful; see the notes after them.", "values": {"electron_mass_mₑ": 3.6, "electron_masses_by_direction_mₑ": {"along b": 2.9, "at 23° from [101]": 3.0, "at 15° from [10−1]": 6.0}, "electron_density_of_states_mass_mₑ": 6.2, "effective_density_of_conduction_states_at_300_K_per_cm3": 3.9e+20, "distance_to_the_next_conduction_band_of_its_spin_eV": 0.01, "hole_mass_mₑ": 1.1, "hole_masses_by_direction_mₑ": {"along b": 0.5, "at 16° from a": 2.5, "at 16° from the normal to the ab plane": 3.8}, "hole_density_of_states_mass_mₑ": 1.5, "effective_density_of_valence_states_at_300_K_per_cm3": 4.6e+19, "distance_to_the_next_valence_band_of_its_spin_eV": 0.21}, "structure": {"cell": {"a": 15.279, "b": 4.206, "c": 7.862, "beta": 111.26}, "sites": [["Tl", "4i", 0.1358, 0, 0.5747], ["Ag", "4i", 0.3177, 0, 0.0173], ["Np", "2a", 0, 0, 0], ["Se", "4i", 0.1964, 0, 0.2058], ["Se", "4i", 0.4925, 0, 0.2425]], "relaxed_in": "r²SCAN+rVV10", "starting_structure": "a calculated one from the Alexandria database"}, "ground_state": {"method": "r²SCAN+rVV10", "program": "dft", "energy_above_hull_meV_per_atom": 0, "magnetic_order": "antiferromagnetic"}, "notes_on_the_results": {"notes": ["The gap of these bands, 0.77 eV, is well under HSE06's, 1.50, so their edges may be other states than the real ones, or have other shapes.", "The magnetic cell is twice as large as the crystal's primitive cell. That folds the bands, so the next band can be the same one, brought from another wavevector.", "The remaining notes are on the crystal's structure and ground state.", "The ground state's band edges weren't searched for again with spin–orbit coupling, so its gap with that may be too wide."]}, "run_times": {"this_property": ["r²SCAN+rVV10 single point with band energies, 6 runs (18 atoms, 100 k-points, spin-polarised): from 3.6 min (bands at 1 k-point) to 25 min (bands at 296 k-points) on 16 vCPUs, summing to 58 min.", "BoltzTraP2, band interpolation and Boltzmann transport (18 atoms, 14 bands, 605 irreducible k-points): 13 s on 4 vCPUs (AMD EPYC).", "Together these used 15 vCPU-hours."]}}